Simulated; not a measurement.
{"step": "CO* → C* + O*", "face": "NiSi(111)", "about": "Part of a network of reactions for the thermal atomic layer deposition of NiSi on itself. The slab was cut from the crystal at rev-vdW-DF2's lattice (a = 5.156, b = 3.364, c = 5.600 Å), and is 8.2 Å thick, with its lowest 57% of atoms held and Ni and Si outermost. In rev-vdW-DF2 it had the lowest surface energy, by only 1 to 3%, of 39 endings of 9 low-index faces that aren't polar, each in its smallest cell, at chemical potentials midway between those of the film's equilibria with its two neighbouring solids. In rev-vdW-DF2's tests of this slab with Cl, CO and an adatom, a finer k-mesh than the energies' moved an energy of adsorption by up to 0.01 eV (0.8%), a wider cell (where the site was the same) by 0.009 eV (0.7%), and more held layers by 0.03 eV (2.3%), where the percentages are of those energies' mean size.", "method": "Plane-wave PAW DFT in our DFT code. rev-vdW-DF2 made the structures and vibrations, from starts that learned potentials proposed, and r²SCAN+rVV10, optB88-vdW and RPBE are single points on those structures. optB88-vdW is close kin to rev-vdW-DF2, so their agreement shows little, and RPBE has no dispersion, so it binds large fragments too weakly. A star marks what is adsorbed. Each fragment is alone in its cell on a clean face, where a film that grows is crowded and rough. Energies are electronic, with no zero-point energy unless they say so. The slab is Ni42Si48, with its lowest 51 atoms held, in a cell of 1.16 nm² by 22.5 Å, with a dipole correction. Its k-mesh is 2×2 shifted for structures and 3×3 shifted for energies, which are extrapolated from a Gaussian smearing of 0.2 eV. Each energy had a search for lower electronic states. rev-vdW-DF2's also tested for a magnet, and the other methods have spin only where it found one. Wavenumbers are with the slab held still, so by the reduced mass the stretch of a bond to one of its atoms is too low, by up to about half where that atom is much the lighter. Reactants and products are each at their lowest found, and apart, from runs that aren't among those timed here. Free molecules and solids were relaxed in rev-vdW-DF2 too, in cells and meshes of their own, and each method has one cutoff for them and the slab. Atoms count as bonded within 1.22 times the sum of their covalent radii plus 0.1 Å, and hollows of different stacking aren't told apart.", "search": "The learned potential PET-MAD began 18 scans and 40 guesses with the bonds half made, and refined the lowest, which it also tried at 24 other places. Another learned potential climbed from 32 copies of the lowest tops. DFT tried 4 of the lowest paths, and a lower one may exist. Moves between sites and conformers are taken to be faster than the step. One calculator jumped between all these structures, which is the likely cause of any warning on its trajectory's energy.", "known_errors": ["Against 15 barriers of small molecules on Ru, Rh, Ir and NiAl, derived from measurements (three are those of functionals that match molecular beams, one of them RPBE), the mean absolute error was 0.41 eV (46% of the mean size) in rev-vdW-DF2, 0.50 (55%) in r²SCAN+rVV10, 0.35 (39%) in optB88-vdW and 0.16 (18%) in RPBE. On average rev-vdW-DF2 put the 7 from the gas 0.56 eV (77%) too low, the 5 splittings on the surface 0.29 eV (31%) too low and the 3 recombinations 0.28 eV (22%) too high. In rev-vdW-DF2, 29 differences between them of over 0.2 eV (0.87 on average) were 58% off, and 86% had the right sign. So rev-vdW-DF2 missed our pass mark (0.2 eV and 25%, with differences under 50% off and 85% right in sign). RPBE met it. Trends between faces are barely tested. No measured case had a halogen, a precursor or a large ligand, or was on Mo or a silicide.", "A random 162 steps were searched again on PET-MAD alone, about three times as hard and from another seed. In rev-vdW-DF2 its top was over 0.1 eV lower (about 14% of a typical barrier) in 24, and that much higher in 11. Only 10 of the lower ones were converged saddles that lead to the products, and those were at most 0.5 eV lower.", "As a test of the program alone, VASP made r²SCAN+rVV10 single points on the same structures for 1099 steps of smaller fragments without spin. Its barriers differed from our DFT code's by a mean 0.004 eV (0.6% of their mean size), and by at most 0.03."], "outcome": "The top is a saddle that was converged on DFT's forces, with a negative curvature along its mode. DFT relaxations from its two sides gave the structures before and after it. Those could stop at 0.05 eV/Å, so either may be a shelf and no true minimum.", "top_above_the_reactants_eV": {"rev-vdW-DF2": 0.95, "r²SCAN+rVV10": 0.87, "optB88-vdW": 0.95, "RPBE": 1.39, "range": "0.52 eV, 50% of their mean size (0.08 eV without RPBE)"}, "top_above_the_free_molecule_eV": {"rev-vdW-DF2": -0.06, "r²SCAN+rVV10": -0.2, "optB88-vdW": -0.04, "RPBE": 0.71, "range": "0.91 eV, 360% of their mean size (0.16 eV without RPBE)", "signs": "differ, but only by RPBE's"}, "reaction_energy_eV": {"rev-vdW-DF2": -1.06, "r²SCAN+rVV10": -1.48, "optB88-vdW": -1.08, "RPBE": -0.68, "range": "0.80 eV, 74% of their mean size (0.42 eV without RPBE)", "signs": "agree"}, "rates": {"about": "By transition-state theory, at kT/h over the highest in free energy of the top and the two sides, with no tunnelling, diffusion or count of equivalent paths. Where two fragments meet, a constant is per site, and is to be multiplied by both coverages. The adsorbate's atoms vibrate harmonically on a rigid slab, with imaginary modes and those under 50 cm⁻¹ raised to that, which understates the entropy of what is loosely bound.", "°C": [200, 300, 400], "forward": {"rev-vdW-DF2_zero_point_change_to_the_top_eV": -0.04, "rev-vdW-DF2_prefactor_over_the_top_at_300_°C_per_s": "9.7e+11", "log10_rate_constant_per_s": {"rev-vdW-DF2": [2.3, 4.0, 5.2], "r²SCAN+rVV10": [3.2, 4.7, 5.8], "optB88-vdW": [2.4, 4.0, 5.2], "RPBE": [-2.4, 0.1, 1.9], "range": [5.6, 4.6, 3.9], "range_without_RPBE": [0.9, 0.7, 0.6]}}, "backward": {"rev-vdW-DF2_zero_point_change_to_the_top_eV": -0.04, "rev-vdW-DF2_prefactor_over_the_top_at_300_°C_per_s": "1.0e+13", "log10_rate_constant_per_s": {"rev-vdW-DF2": [-8.1, -4.3, -1.7], "r²SCAN+rVV10": [-11.7, -7.3, -4.3], "optB88-vdW": [-8.2, -4.5, -1.8], "RPBE": [-8.6, -4.8, -2.1], "range": [3.6, 3.0, 2.6], "range_without_RPBE": [3.6, 3.0, 2.6]}}, "from_the_gas": {"about": "Of an ideal gas that is trapped at every collision, and then either leaves or takes this step, on 15 sites a nm².", "collisions_per_site_and_s_at_10_Pa": [15000.0, 14000.0, 13000.0], "log10_chance_per_collision": {"rev-vdW-DF2": [-3.5, -3.6, -3.6], "r²SCAN+rVV10": [-2.0, -2.3, -2.5], "optB88-vdW": [-3.8, -3.8, -3.8], "RPBE": [-11.7, -10.3, -9.3], "range": [9.7, 8.0, 6.8], "range_without_RPBE": [1.8, 1.5, 1.3]}}}, "in_rev-vdW-DF2": {"apart": {"CO*": "C to 2 Si", "C*": "C to 1 Ni and 3 Si", "O*": "O to 2 Si"}, "along_the_path": {"before": {"eV_against_the_top_on_the_structures_mesh": -0.52, "parting_C1–O2_Å": 1.42, "bonded": "C to 2 Si; O to 1 Ni and 1 Si"}, "top": {"eV_against_the_top_on_the_structures_mesh": 0.0, "parting_C1–O2_Å": 2.0, "bonded": "C to 2 Ni and 2 Si; O to 1 Ni and 1 Si"}, "after": {"eV_against_the_top_on_the_structures_mesh": -0.56, "parting_C1–O2_Å": 3.0, "bonded": "C to 2 Ni and 2 Si; O to 1 Ni and 2 Si"}}, "at_the_top": {"bonds_to_the_slab_Å": {"C1–Si(s)": [1.84, 1.87], "C1–Ni(s)": [2.04, 2.19], "O2–Si(s)": [1.67], "O2–Ni(s)": [2.01]}, "bader_charge_e": -2.71, "bader_charges_e": {"C1": -1.49, "O2": -1.22}, "work_function_eV": {"clean": 4.92, "with_it": 4.98}, "d_band_centre_of_the_bonded_atoms_when_clean_eV": -2.14, "largest_move_of_a_slab_atom_Å": 0.56, "wavenumbers_cm-1": "298i 267 340 418 625 758", "structure_Å": "C1 0.00 0.00 -0.08; O2 -1.25 1.38 0.65; Ni(s) 0.53 -1.29 -1.78; Ni(s) 0.86 1.28 -1.42; Si(s) -1.36 -1.27 -0.22; Si(s) 1.78 -0.31 0.26; Si(s) -0.78 2.60 -0.40; Ni(s) -2.97 0.73 -0.17"}}, "notes": ["No barrier was sought between the gas and its adsorbed state."], "doubts": ["Some of these results are doubtful; see the notes after them."], "notes_on_the_results": {"doubts": ["C* moves distant atoms of the slab by up to 0.46 Å, so its energy may include a change of the face itself."]}, "run_times": ["a search for a fragment's poses with the learned potential PET-MAD (92 atoms): 220 s on 16 vCPUs (AMD EPYC).", "a search for a step's saddles with the learned potential PET-MAD (92 atoms): 745 s on 16 vCPUs (AMD EPYC).", "rev-vdW-DF2 search for a saddle and its ends in our DFT code, with the learned potential PET-MAD choosing the steps, 2 runs (92 atoms): 346 to 1,029 s each on 16 vCPUs (AMD EPYC).", "rev-vdW-DF2 relaxation of a slab in our DFT code (90 atoms): 40 s on 16 vCPUs (AMD EPYC).", "rev-vdW-DF2 single point on a slab in our DFT code, with a search for lower electronic states, 3 runs (90 to 92 atoms): 17 to 311 s each on 16 vCPUs (AMD EPYC).", "r²SCAN+rVV10 single point on a slab in our DFT code, with a search for lower electronic states, 2 runs (90 to 92 atoms): 106 to 165 s each on 16 vCPUs (AMD EPYC).", "optB88-vdW single point on a slab in our DFT code, with a search for lower electronic states, 2 runs (90 to 92 atoms): 37 to 73 s each on 16 vCPUs (AMD EPYC).", "RPBE single point on a slab in our DFT code, with a search for lower electronic states, 2 runs (90 to 92 atoms): 27 to 58 s each on 16 vCPUs (AMD EPYC).", "searches for saddles and their ends with a learned potential, and not DFT (92 atoms): 15 s on one shared H100.", "rev-vdW-DF2 force constants of an adsorbate by finite differences in our DFT code (92 atoms): 236 s on 16 vCPUs (AMD EPYC)."]}